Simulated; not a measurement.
{"material": "Na(110) on TiB(210) (FeB structure)", "family": "metal films on borides", "design": {"metal": "Na(110)", "substrate": "TiB(210)"}, "interface": "Na(110) on TiB(210) (FeB structure)", "metal_structure": "bcc", "model": "A clean film on a clean face, at 0 K. It is strained to a common cell with at least six of its atoms to a layer, and never to a smaller one or a multiple of that, even where the two lattices match, so it usually meets the face at many different sites. The work of adhesion is the work to part them, or twice the metal's surface energy if that is less. The contact angle follows from it by the Young–Dupré equation.", "method": "r²SCAN+rVV10 with PAW at 450 eV, in the DFT code. The learned potential PET-MAD searched for the face's reconstruction and the film's placing, and DFT relaxed the lowest that it found, with the ceramic's lower half held and the film's outer layers rigid. There is no dipole correction. Each material's crystal and surface energy, and an insulator's band edges, were calculated once beforehand, and aren't among this design's timed runs.", "check_against_measurements": {"summary": "The work of adhesion was compared with published wetting, mostly read at second hand (Samsonov 1973, Passerone 2006 and 2007, and others). Nearly all is of liquid drops, whose works were divided by 0.78, the median ratio of the liquids' measured tensions to the calculated surface energies. On 18 pairs, changes were 1.21 J/m² off, against 1.36 for predicting none. All 18 were calculated to wet fully, though 13 were measured at over 90°, perhaps on oxidised faces. Each value is then twice the metal's surface energy, whatever the substrate. With one disputed pair, Cu on TiB₂, the method is no better than predicting no change. The height is unchecked. Those pairs are all on TiB₂, ZrB₂ and HfB₂, so the other borides are unchecked, as are films of Sb, Bi and compounds.", "properties": {"work of adhesion": {"bar": "missed, with an error in a change of 1.21 J/m² where at most 0.45 was allowed, and 55% of signs right where 80% were needed", "least_change_taken_as_resolved": "1.3 J/m²"}}}, "work_of_adhesion_J_per_m2": 0.53, "work_to_part_J_per_m2": 1.19, "work_to_part_before_sides_relax_J_per_m2": 1.28, "work_to_part_by_PET_MAD_J_per_m2": 1.03, "given_back_as_sides_relax_J_per_m2": {"film": 0.05, "ceramic": 0.03}, "contact_angle_degrees": 0, "metal_surface_energy_J_per_m2": 0.26, "ceramic_surface_energy_mean_of_both_faces_J_per_m2": 3.15, "first_layer_above_highest_ceramic_atom_angstrom": 2.35, "first_layer_to_nearest_ceramic_atom": {"Na–B": {"least_angstrom": 2.57, "mean_angstrom": 2.78, "film_atoms": 9, "film_atoms_near_the_least": 7, "near_means_within_angstrom": 0.35}, "Na–Ti": {"least_angstrom": 3.14, "mean_angstrom": 3.29, "film_atoms": 9, "film_atoms_near_the_least": 8, "near_means_within_angstrom": 0.35}}, "in_the_top_angstrom_of_a_cell_of_the_bare_face": "4 B and 4 Ti", "area_angstrom2": 117.6, "film_principal_strains": [0.0635, -0.0197], "angle_as_laid_between_film_shortest_in_plane_bond_and_face_shortest_repeat_degrees": 15.1, "k_mesh": [3, 2, 1], "crystals": ["TiB is indexed in Pnma, with a = 6.091 Å, b = 3.044 Å, c = 4.550 Å, as DFT relaxed it. It started from the Crystallography Open Database's entry 9008946, which PET-MAD relaxed first."], "structure_relaxed_by_PET_MAD": {"cell_angstrom": [[-8.612, 4.55, 0.0], [-8.612, -9.1, 0.0], [0.0, 0.0, 29.474]], "elements": ["B", "B", "B", "B", "B", "B", "Ti", "Ti", "Ti", "Ti", "Ti", "Ti", "Ti", "Ti", "Ti", "Ti", "Ti", "Ti", "B", "B", "B", "B", "B", "B", "B", "B", "B", "B", "B", "B", "Ti", "Ti", "Ti", "Ti", "Ti", "Ti", "Ti", "Ti", "Ti", "Ti", "Ti", "Ti", "B", "B", "B", "B", "B", "B", "B", "B", "B", "B", "B", "B", "Ti", "Ti", "Ti", "Ti", "Ti", "Ti", "Ti", "Ti", "Ti", "Ti", "Ti", "Ti", "B", "B", "B", "B", "B", "B", "B", "B", "B", "B", "B", "B", "Ti", "Ti", "Ti", "Ti", "Ti", "Ti", "Ti", "Ti", "Ti", "Ti", "Ti", "Ti", "B", "B", "B", "B", "B", "B", "Na", "Na", "Na", "Na", "Na", "Na", "Na", "Na", "Na", "Na", "Na", "Na", "Na", "Na", "Na", "Na", "Na", "Na", "Na", "Na", "Na", "Na", "Na", "Na", "Na", "Na", "Na", "Na", "Na", "Na", "Na", "Na", "Na", "Na", "Na", "Na"], "positions_angstrom": [[-11.131, -2.766, 5.5], [-11.131, -7.316, 5.5], [-11.131, 1.784, 5.5], [-15.437, -4.058, 5.5], [-6.825, 0.492, 5.5], [-6.825, -4.058, 5.5], [-13.141, -3.98, 5.612], [-4.529, 0.57, 5.612], [-4.529, -3.98, 5.612], [-8.835, -2.845, 5.612], [-8.835, -7.394, 5.612], [-8.835, 1.705, 5.612], [-10.568, -0.565, 6.034], [-10.568, -5.115, 6.034], [-1.956, -0.565, 6.034], [-6.262, -6.26, 6.034], [-6.262, 2.84, 6.034], [-6.262, -1.71, 6.034], [-12.479, -1.845, 6.2], [-12.479, -6.395, 6.2], [-3.867, -1.845, 6.2], [-8.173, -4.98, 6.2], [-8.173, 4.12, 6.2], [-8.173, -0.43, 6.2], [-13.329, -2.724, 7.527], [-4.717, 1.826, 7.527], [-4.717, -2.724, 7.527], [-9.023, -4.101, 7.527], [-9.023, -8.651, 7.527], [-9.023, 0.449, 7.527], [-15.293, -3.989, 7.739], [-6.681, 0.561, 7.739], [-6.681, -3.989, 7.739], [-10.987, -2.836, 7.739], [-10.987, -7.386, 7.739], [-10.987, 1.714, 7.739], [-12.69, -0.557, 8.168], [-12.69, -5.107, 8.168], [-4.078, -0.557, 8.168], [-8.384, -6.268, 8.168], [-8.384, 2.832, 8.168], [-8.384, -1.718, 8.168], [-10.354, -0.454, 8.35], [-10.354, -5.004, 8.35], [-1.742, -0.454, 8.35], [-6.048, -6.37, 8.35], [-6.048, 2.729, 8.35], [-6.048, -1.82, 8.35], [-15.464, -2.731, 9.693], [-6.851, 1.823, 9.693], [-6.852, -2.73, 9.699], [-11.159, -4.097, 9.701], [-2.543, 0.454, 9.702], [-11.157, 0.455, 9.692], [-8.826, -3.99, 9.898], [-8.825, -8.545, 9.903], [-8.822, 0.553, 9.901], [-13.128, -2.831, 9.9], [-4.516, 1.72, 9.899], [-4.518, -2.83, 9.9], [-6.226, -5.106, 10.302], [-14.835, -5.108, 10.322], [-6.224, -0.56, 10.302], [-10.529, -1.718, 10.327], [-10.53, -6.267, 10.332], [-1.918, -1.718, 10.313], [-12.485, -0.454, 10.514], [-12.486, -5.005, 10.526], [-3.866, -0.46, 10.524], [-8.182, -6.375, 10.517], [-8.178, 2.733, 10.518], [-8.178, -1.82, 10.526], [-13.315, -4.124, 11.92], [-4.7, 0.415, 11.892], [-4.711, -4.126, 11.909], [-9.006, -2.7, 11.92], [-9.001, -7.25, 11.919], [-9.004, 1.849, 11.9], [-10.948, -3.998, 12.019], [-2.327, 0.553, 12.027], [-10.944, 0.564, 11.984], [-15.238, -2.828, 11.988], [-6.632, 1.707, 11.982], [-6.639, -2.834, 12.015], [-8.339, -5.102, 12.392], [-8.356, 3.991, 12.422], [-8.33, -0.555, 12.431], [-12.631, -1.693, 12.412], [-12.67, -6.276, 12.414], [-4.041, -1.722, 12.432], [-10.356, -1.758, 12.617], [-10.358, -6.313, 12.628], [-1.748, -1.792, 12.588], [-6.073, -5.091, 12.556], [-14.682, -5.054, 12.616], [-6.052, -0.5, 12.564], [-2.104, -1.157, 15.14], [-6.073, -0.651, 15.134], [-5.379, -4.232, 14.872], [-10.341, 0.018, 15.004], [-9.327, -3.189, 14.772], [-8.268, -7.21, 14.782], [-13.326, -3.683, 14.722], [-11.456, -6.753, 15.238], [-6.858, 2.692, 15.024], [-0.532, 0.176, 18.049], [-4.413, 0.634, 18.082], [-3.638, -2.899, 18.0], [-8.346, 1.122, 18.016], [-7.438, -2.427, 18.009], [-6.419, -6.012, 17.958], [-11.342, -1.893, 17.94], [-10.1, -5.328, 18.082], [-13.952, -4.993, 18.089], [-1.99, -1.465, 20.997], [-5.818, -0.959, 20.997], [-4.861, -4.498, 20.997], [-9.646, -0.454, 20.997], [-8.689, -3.992, 20.997], [-7.732, -7.531, 20.997], [-12.517, -3.487, 20.997], [-11.56, -7.026, 20.997], [-6.775, 2.58, 20.997], [-0.555, 0.052, 23.974], [-4.383, 0.558, 23.974], [-3.426, -2.981, 23.974], [-8.21, 1.063, 23.974], [-7.254, -2.476, 23.974], [-6.296, -6.015, 23.974], [-11.081, -1.97, 23.974], [-10.124, -5.509, 23.974], [-13.952, -5.004, 23.974]]}, "structure_relaxed_by_DFT": {"cell_angstrom": [[-8.612, 4.55, 0.0], [-8.612, -9.1, 0.0], [0.0, 0.0, 29.474]], "elements": ["B", "B", "B", "B", "B", "B", "Ti", "Ti", "Ti", "Ti", "Ti", "Ti", "Ti", "Ti", "Ti", "Ti", "Ti", "Ti", "B", "B", "B", "B", "B", "B", "B", "B", "B", "B", "B", "B", "Ti", "Ti", "Ti", "Ti", "Ti", "Ti", "Ti", "Ti", "Ti", "Ti", "Ti", "Ti", "B", "B", "B", "B", "B", "B", "B", "B", "B", "B", "B", "B", "Ti", "Ti", "Ti", "Ti", "Ti", "Ti", "Ti", "Ti", "Ti", "Ti", "Ti", "Ti", "B", "B", "B", "B", "B", "B", "B", "B", "B", "B", "B", "B", "Ti", "Ti", "Ti", "Ti", "Ti", "Ti", "Ti", "Ti", "Ti", "Ti", "Ti", "Ti", "B", "B", "B", "B", "B", "B", "Na", "Na", "Na", "Na", "Na", "Na", "Na", "Na", "Na", "Na", "Na", "Na", "Na", "Na", "Na", "Na", "Na", "Na", "Na", "Na", "Na", "Na", "Na", "Na", "Na", "Na", "Na", "Na", "Na", "Na", "Na", "Na", "Na", "Na", "Na", "Na"], "positions_angstrom": [[-11.131, -2.766, 5.5], [-11.131, -7.316, 5.5], [-11.131, 1.784, 5.5], [-15.437, -4.058, 5.5], [-6.825, 0.492, 5.5], [-6.825, -4.058, 5.5], [-13.141, -3.98, 5.612], [-4.529, 0.57, 5.612], [-4.529, -3.98, 5.612], [-8.835, -2.845, 5.612], [-8.835, -7.394, 5.612], [-8.835, 1.705, 5.612], [-10.568, -0.565, 6.034], [-10.568, -5.115, 6.034], [-1.956, -0.565, 6.034], [-6.262, -6.26, 6.034], [-6.262, 2.84, 6.034], [-6.262, -1.71, 6.034], [-12.479, -1.845, 6.2], [-12.479, -6.395, 6.2], [-3.867, -1.845, 6.2], [-8.173, -4.98, 6.2], [-8.173, 4.12, 6.2], [-8.173, -0.43, 6.2], [-13.329, -2.724, 7.527], [-4.717, 1.826, 7.527], [-4.717, -2.724, 7.527], [-9.023, -4.101, 7.527], [-9.023, -8.651, 7.527], [-9.023, 0.449, 7.527], [-15.293, -3.989, 7.739], [-6.681, 0.561, 7.739], [-6.681, -3.989, 7.739], [-10.987, -2.836, 7.739], [-10.987, -7.386, 7.739], [-10.987, 1.714, 7.739], [-12.69, -0.557, 8.168], [-12.69, -5.107, 8.168], [-4.078, -0.557, 8.168], [-8.384, -6.268, 8.168], [-8.384, 2.832, 8.168], [-8.384, -1.718, 8.168], [-10.354, -0.454, 8.35], [-10.354, -5.004, 8.35], [-1.742, -0.454, 8.35], [-6.048, -6.37, 8.35], [-6.048, 2.729, 8.35], [-6.048, -1.82, 8.35], [-15.482, -2.728, 9.692], [-6.868, 1.824, 9.694], [-6.871, -2.727, 9.698], [-11.176, -4.096, 9.7], [-2.56, 0.454, 9.7], [-11.176, 0.453, 9.69], [-8.864, -3.978, 9.904], [-8.86, -8.533, 9.907], [-8.859, 0.567, 9.905], [-13.166, -2.842, 9.906], [-4.55, 1.71, 9.906], [-4.553, -2.842, 9.905], [-6.256, -5.111, 10.315], [-14.862, -5.115, 10.338], [-6.251, -0.566, 10.316], [-10.559, -1.708, 10.337], [-10.555, -6.257, 10.344], [-1.943, -1.709, 10.324], [-12.518, -0.452, 10.511], [-12.513, -5.001, 10.522], [-3.897, -0.457, 10.517], [-8.209, -6.373, 10.511], [-8.206, 2.729, 10.515], [-8.209, -1.818, 10.522], [-13.343, -4.132, 11.894], [-4.731, 0.408, 11.856], [-4.742, -4.134, 11.873], [-9.042, -2.685, 11.89], [-9.026, -7.239, 11.894], [-9.036, 1.856, 11.866], [-10.962, -3.989, 12.004], [-2.345, 0.558, 12.015], [-10.962, 0.567, 11.972], [-15.26, -2.833, 11.979], [-6.645, 1.708, 11.988], [-6.657, -2.832, 12.002], [-8.358, -5.086, 12.369], [-8.376, 4.005, 12.394], [-8.355, -0.53, 12.404], [-12.663, -1.716, 12.387], [-12.682, -6.293, 12.385], [-4.062, -1.737, 12.409], [-10.378, -1.733, 12.619], [-10.378, -6.312, 12.628], [-1.768, -1.782, 12.587], [-6.091, -5.088, 12.56], [-14.695, -5.063, 12.628], [-6.071, -0.514, 12.556], [-2.097, -1.172, 15.144], [-6.082, -0.564, 15.126], [-5.436, -4.183, 14.882], [-10.446, -0.002, 15.02], [-9.358, -3.146, 14.777], [-8.212, -7.218, 14.789], [-13.314, -3.733, 14.745], [-11.391, -6.751, 15.21], [-6.865, 2.819, 15.085], [-0.51, 0.168, 18.012], [-4.398, 0.662, 18.051], [-3.656, -2.885, 17.989], [-8.377, 1.104, 17.978], [-7.451, -2.426, 17.974], [-6.424, -6.005, 17.939], [-11.353, -1.919, 17.925], [-10.102, -5.329, 18.063], [-13.937, -4.982, 18.095], [-1.994, -1.469, 21.008], [-5.822, -0.963, 21.008], [-4.865, -4.502, 21.008], [-9.65, -0.458, 21.008], [-8.693, -3.997, 21.008], [-7.736, -7.536, 21.008], [-12.52, -3.491, 21.008], [-11.563, -7.03, 21.008], [-6.779, 2.575, 21.008], [-0.559, 0.048, 23.984], [-4.386, 0.553, 23.984], [-3.43, -2.986, 23.984], [-8.214, 1.059, 23.984], [-7.257, -2.48, 23.984], [-6.3, -6.019, 23.984], [-11.085, -1.974, 23.984], [-10.128, -5.513, 23.984], [-13.956, -5.008, 23.984]]}, "work_of_adhesion_is_capped": "The calculated work to part is larger than the metal's own work of cohesion, so the work of adhesion is the latter. The work to part is the interface's, and a margin of under about 0.1 J/m² doesn't settle which would break first.", "run_times": ["search of a film's placings with PET-MAD (132 atoms): 99 s on 16 vCPUs (AMD EPYC).", "r²SCAN+rVV10 relaxation of a slab, 5 runs (36 to 132 atoms): 18 to 254 s each on 16 vCPUs (AMD EPYC, Intel Xeon)."]}